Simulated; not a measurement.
{"formula": "TiNb6Mo", "space_group": "Cmmm", "property": "magnetic ground state among collinear orders", "method": {"name": "r²SCAN", "program": "dft", "known_error": "On metals with no moment on V to Ni or in an f shell in our tests, it told rightly whether a magnet has a net moment or is an antiferromagnet in 4 of 7, gave moments to 7 of 18 that have no magnetic order, and made weak magnets' moments several times too large. Its competing phases and elements may have used any of our builds. Put on one zero, their energies agreed within 0.13 meV per atom in nine of ten, but about one magnetic run in fifty ended in another state."}, "notes": ["The moments are spins alone, and a site's is that within a sphere whose radius is about 0.4 of its atom's shortest bond.", "A label such as Nb1 counts that element's sites, in the structure's order."], "caution": "Some of these results are doubtful; see the notes after them.", "values": {"magnetic_order": "antiferromagnetic", "kind_of_order_is_decided_in_this_method": false, "net_moment_μB_per_formula_unit": 0.0, "site_moments_μB": {"Ti": [0.35, -0.35], "Nb1": [0.05, -0.05]}, "list_of_orders": [{"order": "the ground state's order (spins opposed in all of the Ti–Ti pairs at 4.62 Å)", "energy_meV_per_magnetic_atom": -3.7}, {"order": "no moments", "energy_meV_per_magnetic_atom": 0}]}, "structure": {"cell": {"a": 6.588, "b": 9.237, "c": 4.615}, "sites": [["Ti", "2a", 0, 0, 0], ["Nb", "4e", 0.25, 0.25, 0], ["Nb", "4h", 0.2622, 0, 0.5], ["Nb", "4j", 0, 0.2423, 0.5], ["Mo", "2b", 0.5, 0, 0]], "relaxed_in": "r²SCAN", "starting_structure": "a calculated one from the Alexandria database"}, "ground_state": {"method": "r²SCAN", "program": "dft", "energy_above_hull_meV_per_atom": 19}, "notes_on_the_results": {"notes": ["By their coarse meshes of k-points, the list's energies can be several meV off.", "The magnetic order is undecided, since the lowest states are too close to rank with confidence. One of them has a net moment of 0.5 μB per formula unit, and the values are for another. Spins are opposed in all of the Ti–Ti pairs at 4.62 Å and in none at 5.67 Å. The spins form alternating (001) layers, 4.6 Å apart. DFT often gives a metal weak moments that the real one lacks, so this one's may not be real.", "This is the lowest state found from 14 collinear starts. The list's distances and energies, per Ti, are from rougher runs with fewer k-points, on the structure relaxed from parallel spins. With the two compared states relaxed and with the full k-points, this state lies 2.6 meV per Ti below the state without moments."]}}